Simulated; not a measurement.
{"series": "Sn adatoms at a B step (with a triangular microfacet) of metals' close-packed faces", "what_changes": "the substrate's metal", "about": "These values are gathered from the members' own records, and the series may have further members that aren't given here. A pair of members is compared in the methods that have both. The methods disagree on it if two put it in opposite orders, each by more than any stated margin, and it's otherwise too close to tell if one is within that margin. Signs are counted likewise. A percentage is null where the mean size is within the margin. Agreement between methods doesn't show that they're right.", "quantities": [{"quantity": "barrier for hopping along the step's foot, in eV", "methods_and_checks": ["Plane-wave PAW in the DFT code. Sites and paths were searched on a learned potential that was corrected to each member's first method, and were converged in every semilocal one, while any hybrid's values are single points. The steps lie only four to six rows apart, and wider terraces weren't tried. That, the slab's thinness and its k-mesh can each move a small value by a large part of itself. A barrier for hopping is the highest saddle on the lowest route that was found from the adatom's lowest site to a copy of it, less that site's energy. Against 5 measured barriers along steps, r²SCAN+rVV10's median error is 35% (0.27 eV), and against 10 measured Ehrlich–Schwoebel barriers it is 0.15 eV (120% of their mean size), with 0.68 eV the worst. PBEsol's are 39% and 136%, and RPBE's 30% and 98%. Always guessing the median measured value would err by 18% and 0.05 eV (44%), so both miss our marks. It was noticed afterwards that one measured descent probably counts from a trap at the step's brink. Counted so, r²SCAN+rVV10's median error falls to 0.10 eV (85%), which still misses. Real steps have kinks, at which descent can be easier."], "members": [{"member": "Mg(0001)", "r²SCAN+rVV10": 0.353, "PBEsol": 0.329}, {"member": "Ti(0001)", "note": "Its own record lists a doubt, and the adatom is only metastable on the surface.", "PBEsol": 0.095, "RPBE": 0.112}, {"member": "Co(0001)", "RPBE": 0.196, "r²SCAN+rVV10": 0.221}, {"member": "fcc Co(111)", "RPBE": 0.204, "r²SCAN+rVV10": 0.295}, {"member": "Ni(111)", "RPBE": 0.275, "r²SCAN+rVV10": 0.33}, {"member": "Cu(111)", "r²SCAN+rVV10": 0.298, "PBEsol": 0.293, "RPBE": 0.25}, {"member": "Zn(0001)", "r²SCAN+rVV10": 0.165, "PBEsol": 0.173, "RPBE": 0.169}, {"member": "Zr(0001)", "note": "Its own record lists a doubt, and the adatom is only metastable on the surface.", "PBEsol": 0.208, "r²SCAN+rVV10": 0.299, "RPBE": 0.212}, {"member": "Ru(0001)", "note": "Its own record lists a doubt.", "PBEsol": 0.391, "r²SCAN+rVV10": 0.375, "RPBE": 0.314}, {"member": "Rh(111)", "note": "Its own record lists a doubt.", "PBEsol": 0.468, "r²SCAN+rVV10": 0.444, "RPBE": 0.377}, {"member": "Pd(111)", "note": "Its own record lists a doubt.", "PBEsol": 0.463, "r²SCAN+rVV10": 0.475, "RPBE": 0.384}, {"member": "Ag(111)", "note": "Its own record lists a doubt, and the adatom is only metastable on the surface.", "r²SCAN+rVV10": 0.344, "PBEsol": 0.36, "RPBE": 0.267}, {"member": "Hf(0001)", "note": "Its own record lists a doubt.", "PBEsol": 0.272, "r²SCAN+rVV10": 0.39, "RPBE": 0.262}, {"member": "Re(0001)", "r²SCAN+rVV10": 0.313, "PBEsol": 0.305, "RPBE": 0.247}, {"member": "Os(0001)", "r²SCAN+rVV10": 0.336, "PBEsol": 0.354, "RPBE": 0.27}, {"member": "Ir(111)", "note": "Its own record lists a doubt.", "r²SCAN+rVV10": 0.463, "PBEsol": 0.472, "RPBE": 0.369}, {"member": "Pt(111)", "note": "Its own record lists a doubt.", "PBEsol": 0.403, "r²SCAN+rVV10": 0.387}, {"member": "Au(111)", "r²SCAN+rVV10": 0.323, "PBEsol": 0.353, "RPBE": 0.224}]}, {"quantity": "Ehrlich–Schwoebel barrier, by a hop, in eV", "methods_and_checks": ["Plane-wave PAW in the DFT code. Sites and paths were searched on a learned potential that was corrected to each member's first method, and were converged in every semilocal one, while any hybrid's values are single points. The steps lie only four to six rows apart, and wider terraces weren't tried. That, the slab's thinness and its k-mesh can each move a small value by a large part of itself. An Ehrlich–Schwoebel barrier is the descent's saddle less that of the terrace's hop. Against 5 measured barriers along steps, r²SCAN+rVV10's median error is 35% (0.27 eV), and against 10 measured Ehrlich–Schwoebel barriers it is 0.15 eV (120% of their mean size), with 0.68 eV the worst. PBEsol's are 39% and 136%, and RPBE's 30% and 98%. Always guessing the median measured value would err by 18% and 0.05 eV (44%), so both miss our marks. It was noticed afterwards that one measured descent probably counts from a trap at the step's brink. Counted so, r²SCAN+rVV10's median error falls to 0.10 eV (85%), which still misses. Real steps have kinks, at which descent can be easier."], "members": [{"member": "Mg(0001)", "r²SCAN+rVV10": 0.567, "PBEsol": 0.565, "RPBE": 0.447}, {"member": "Ti(0001)", "note": "Its own record lists a doubt, and the adatom is only metastable on the surface.", "PBEsol": 1.003, "RPBE": 0.93}, {"member": "Co(0001)", "RPBE": 0.528, "r²SCAN+rVV10": 0.559}, {"member": "fcc Co(111)", "RPBE": 0.49, "r²SCAN+rVV10": 0.697}, {"member": "Ni(111)", "RPBE": 0.496}, {"member": "Cu(111)", "r²SCAN+rVV10": 0.51, "PBEsol": 0.508, "RPBE": 0.439}, {"member": "Zr(0001)", "note": "Its own record lists a doubt, and the adatom is only metastable on the surface.", "PBEsol": 0.952, "r²SCAN+rVV10": 0.92, "RPBE": 0.822}, {"member": "Ru(0001)", "note": "Its own record lists a doubt.", "PBEsol": 0.556, "r²SCAN+rVV10": 0.553, "RPBE": 0.479}, {"member": "Rh(111)", "note": "Its own record lists a doubt.", "PBEsol": 0.524, "RPBE": 0.456}, {"member": "Pd(111)", "note": "Its own record lists a doubt.", "PBEsol": 0.62, "r²SCAN+rVV10": 0.657, "RPBE": 0.534}, {"member": "Ag(111)", "note": "Its own record lists a doubt, and the adatom is only metastable on the surface."}, {"member": "Hf(0001)", "note": "Its own record lists a doubt.", "PBEsol": 0.768, "r²SCAN+rVV10": 0.79, "RPBE": 0.681}, {"member": "Re(0001)", "r²SCAN+rVV10": 0.318, "PBEsol": 0.368, "RPBE": 0.264}, {"member": "Os(0001)", "r²SCAN+rVV10": 0.308, "PBEsol": 0.316, "RPBE": 0.271}, {"member": "Ir(111)", "note": "Its own record lists a doubt.", "r²SCAN+rVV10": 0.198, "PBEsol": 0.189, "RPBE": 0.163}, {"member": "Pt(111)", "note": "Its own record lists a doubt.", "PBEsol": 0.319, "r²SCAN+rVV10": 0.359, "RPBE": 0.311}, {"member": "Au(111)", "r²SCAN+rVV10": 0.319, "PBEsol": 0.304, "RPBE": 0.272}]}, {"quantity": "Ehrlich–Schwoebel barrier, by exchange, in eV", "methods_and_checks": ["Plane-wave PAW in the DFT code. Sites and paths were searched on a learned potential that was corrected to each member's first method, and were converged in every semilocal one, while any hybrid's values are single points. The steps lie only four to six rows apart, and wider terraces weren't tried. That, the slab's thinness and its k-mesh can each move a small value by a large part of itself. An Ehrlich–Schwoebel barrier is the descent's saddle less that of the terrace's hop. Against 5 measured barriers along steps, r²SCAN+rVV10's median error is 35% (0.27 eV), and against 10 measured Ehrlich–Schwoebel barriers it is 0.15 eV (120% of their mean size), with 0.68 eV the worst. PBEsol's are 39% and 136%, and RPBE's 30% and 98%. Always guessing the median measured value would err by 18% and 0.05 eV (44%), so both miss our marks. It was noticed afterwards that one measured descent probably counts from a trap at the step's brink. Counted so, r²SCAN+rVV10's median error falls to 0.10 eV (85%), which still misses. Real steps have kinks, at which descent can be easier."], "members": [{"member": "Mg(0001)", "r²SCAN+rVV10": -0.28, "PBEsol": -0.088, "RPBE": -0.226}, {"member": "Ti(0001)", "note": "Its own record lists a doubt, and the adatom is only metastable on the surface.", "PBEsol": 0.002}, {"member": "Co(0001)", "RPBE": 0.388, "r²SCAN+rVV10": 0.123}, {"member": "fcc Co(111)", "RPBE": 0.347, "r²SCAN+rVV10": 0.363}, {"member": "Ni(111)", "RPBE": 0.305}, {"member": "Cu(111)", "PBEsol": 0.041, "RPBE": 0.024}, {"member": "Zr(0001)", "note": "Its own record lists a doubt, and the adatom is only metastable on the surface.", "PBEsol": -0.037, "r²SCAN+rVV10": -0.06, "RPBE": -0.033}, {"member": "Ru(0001)", "note": "Its own record lists a doubt.", "PBEsol": 0.855, "r²SCAN+rVV10": 0.705, "RPBE": 0.819}, {"member": "Rh(111)", "note": "Its own record lists a doubt.", "PBEsol": 0.569, "r²SCAN+rVV10": 0.486, "RPBE": 0.527}, {"member": "Pd(111)", "note": "Its own record lists a doubt.", "PBEsol": 0.177, "r²SCAN+rVV10": 0.157, "RPBE": 0.134}, {"member": "Ag(111)", "note": "Its own record lists a doubt, and the adatom is only metastable on the surface."}, {"member": "Hf(0001)", "note": "Its own record lists a doubt.", "PBEsol": -0.034, "RPBE": -0.006}, {"member": "Pt(111)", "note": "Its own record lists a doubt.", "PBEsol": 0.654, "r²SCAN+rVV10": 0.598, "RPBE": 0.619}, {"member": "Au(111)", "r²SCAN+rVV10": -0.038, "PBEsol": -0.039, "RPBE": -0.032}]}, {"quantity": "energy at the step's foot, from the terrace, in eV", "methods_and_checks": ["Plane-wave PAW in the DFT code. Sites and paths were searched on a learned potential that was corrected to each member's first method, and were converged in every semilocal one, while any hybrid's values are single points. The steps lie only four to six rows apart, and wider terraces weren't tried. That, the slab's thinness and its k-mesh can each move a small value by a large part of itself. It is negative where the step's foot binds the adatom more strongly than the terrace does. It wasn't checked against measurements."], "members": [{"member": "Mg(0001)", "r²SCAN+rVV10": -0.994, "PBEsol": -0.926, "RPBE": -0.801}, {"member": "Ti(0001)", "note": "Its own record lists a doubt, and the adatom is only metastable on the surface.", "PBEsol": -0.577, "r²SCAN+rVV10": -0.722, "RPBE": -0.527}, {"member": "Co(0001)", "RPBE": -0.424, "r²SCAN+rVV10": -0.568}, {"member": "fcc Co(111)", "RPBE": -0.445, "r²SCAN+rVV10": -0.511}, {"member": "Ni(111)", "RPBE": -0.552}, {"member": "Cu(111)", "r²SCAN+rVV10": -0.739, "PBEsol": -0.733, "RPBE": -0.564}, {"member": "Zr(0001)", "note": "Its own record lists a doubt, and the adatom is only metastable on the surface.", "PBEsol": -0.721, "r²SCAN+rVV10": -0.85, "RPBE": -0.605}, {"member": "Ru(0001)", "note": "Its own record lists a doubt.", "PBEsol": -0.755, "r²SCAN+rVV10": -0.716, "RPBE": -0.562}, {"member": "Rh(111)", "note": "Its own record lists a doubt.", "PBEsol": -0.82, "r²SCAN+rVV10": -0.788, "RPBE": -0.604}, {"member": "Pd(111)", "note": "Its own record lists a doubt.", "PBEsol": -0.875, "r²SCAN+rVV10": -0.877, "RPBE": -0.684}, {"member": "Ag(111)", "note": "Its own record lists a doubt, and the adatom is only metastable on the surface."}, {"member": "Hf(0001)", "note": "Its own record lists a doubt.", "PBEsol": -0.714, "r²SCAN+rVV10": -0.798, "RPBE": -0.572}, {"member": "Re(0001)", "r²SCAN+rVV10": -0.63, "PBEsol": -0.661, "RPBE": -0.46}, {"member": "Os(0001)", "r²SCAN+rVV10": -0.663, "PBEsol": -0.714, "RPBE": -0.505}, {"member": "Ir(111)", "note": "Its own record lists a doubt.", "r²SCAN+rVV10": -0.792, "PBEsol": -0.82, "RPBE": -0.571}, {"member": "Pt(111)", "note": "Its own record lists a doubt.", "PBEsol": -0.556, "RPBE": -0.33}, {"member": "Au(111)", "r²SCAN+rVV10": -0.571, "PBEsol": -0.615, "RPBE": -0.372}]}, {"quantity": "adsorption energy at the step's foot, in eV", "methods_and_checks": ["Plane-wave PAW in the DFT code. Sites and paths were searched on a learned potential that was corrected to each member's first method, and were converged in every semilocal one, while any hybrid's values are single points. The steps lie only four to six rows apart, and wider terraces weren't tried. That, the slab's thinness and its k-mesh can each move a small value by a large part of itself. An adsorption energy is from the clean slab and the free atom, and is negative where the atom binds. Against 26 measured adsorption energies of metal atoms, nearly all on metals, r²SCAN+rVV10's median error is 26% (0.53 eV; always guessing the measured median gives 15%), and it binds too strongly in 21. That misses our mark of 10%."], "members": [{"member": "Mg(0001)", "r²SCAN+rVV10": -3.921, "PBEsol": -4.038, "RPBE": -3.278}, {"member": "Ti(0001)", "note": "Its own record lists a doubt, and the adatom is only metastable on the surface.", "PBEsol": -5.197, "r²SCAN+rVV10": -5.08, "RPBE": -4.265}, {"member": "Co(0001)", "RPBE": -3.885, "r²SCAN+rVV10": -4.726}, {"member": "fcc Co(111)", "RPBE": -3.9, "r²SCAN+rVV10": -4.811}, {"member": "Ni(111)", "RPBE": -4.198, "r²SCAN+rVV10": -5.084}, {"member": "Cu(111)", "r²SCAN+rVV10": -4.403, "PBEsol": -4.513, "RPBE": -3.46}, {"member": "Zn(0001)", "r²SCAN+rVV10": -3.487, "PBEsol": -3.623, "RPBE": -2.68}, {"member": "Zr(0001)", "note": "Its own record lists a doubt, and the adatom is only metastable on the surface.", "PBEsol": -5.152, "r²SCAN+rVV10": -5.178, "RPBE": -4.302}, {"member": "Ru(0001)", "note": "Its own record lists a doubt.", "PBEsol": -5.555, "r²SCAN+rVV10": -5.443, "RPBE": -4.449}, {"member": "Rh(111)", "note": "Its own record lists a doubt.", "PBEsol": -5.861, "r²SCAN+rVV10": -5.765, "RPBE": -4.705}, {"member": "Pd(111)", "note": "Its own record lists a doubt.", "PBEsol": -6.058, "r²SCAN+rVV10": -5.875, "RPBE": -4.844}, {"member": "Ag(111)", "note": "Its own record lists a doubt, and the adatom is only metastable on the surface.", "r²SCAN+rVV10": -3.878, "PBEsol": -4.078, "RPBE": -2.976}, {"member": "Hf(0001)", "note": "Its own record lists a doubt.", "PBEsol": -5.098, "r²SCAN+rVV10": -5.203, "RPBE": -4.252}, {"member": "Re(0001)", "r²SCAN+rVV10": -5.009, "PBEsol": -5.123, "RPBE": -4.076}, {"member": "Os(0001)", "r²SCAN+rVV10": -5.372, "PBEsol": -5.478, "RPBE": -4.39}, {"member": "Ir(111)", "note": "Its own record lists a doubt.", "r²SCAN+rVV10": -5.786, "PBEsol": -5.842, "RPBE": -4.705}, {"member": "Pt(111)", "note": "Its own record lists a doubt.", "PBEsol": -5.927, "r²SCAN+rVV10": -5.889, "RPBE": -4.795}, {"member": "Au(111)", "r²SCAN+rVV10": -4.41, "PBEsol": -4.622, "RPBE": -3.438}], "agreement": {"all methods": {"on_each_member's_sign": {"agree": 18, "disagree": 0}, "on_each_pair's_order": {"agree": 143, "disagree": 6, "too_close_to_tell": 4}}, "RPBE against r²SCAN+rVV10": {"on_each_member's_sign": {"agree": 18, "disagree": 0}, "on_each_pair's_order": {"agree": 146, "disagree": 1, "too_close_to_tell": 6}, "mean_difference": 0.929, "mean_absolute_difference_as_percent_of_the_mean_size": 18.7, "mean_absolute_difference_in_changes_between_members_as_percent_of_their_mean_size": 15.3}, "PBEsol against r²SCAN+rVV10": {"on_each_member's_sign": {"agree": 15, "disagree": 0}, "on_each_pair's_order": {"agree": 97, "disagree": 5, "too_close_to_tell": 3}, "mean_difference": -0.0977, "mean_absolute_difference_as_percent_of_the_mean_size": 2.3, "mean_absolute_difference_in_changes_between_members_as_percent_of_their_mean_size": 9.9}}}]}